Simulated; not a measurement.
{"formula": "C9H7NS2", "space_group": "P2_1/c", "property": "Bader charges", "method": {"name": "r²SCAN+rVV10, with Bader's analysis of the density", "program": "our DFT code", "known_error": "In our tests on over 100 crystals, our DFT code's and VASP's mean charges of an element differed by 0.01 e in the median, and by about 0.3 e at most, in perchlorates, where our DFT code's match a calculation with all the electrons."}, "notes": ["Sites are numbered by element in the order of the structure's list, and are given only where an element's atoms differ by 0.05 e or more.", "A Bader charge is not an oxidation state: in a salt it's usually smaller, and in an alloy it also counts how the atoms share the space.", "Our own script averages the atoms' charges, and gives any maximum of the density on a bond between two like atoms of a non-metal or metalloid to those atoms.", "The remaining notes are on the crystal's structure and ground state.", "In a crystal of molecules, the gap in r²SCAN+rVV10 was typically 35 to 45% narrower than by G₀W₀ in our tests."], "caution": "The crystal's structure or ground state is in some doubt; see the notes after the results.", "structure": {"cell": {"a": 5.585, "b": 11.72, "c": 13.5, "beta": 107.12}, "sites": [["C", "4e", -0.0021, 0.1306, 0.3725], ["C", "4e", 0.1345, 0.6667, 0.625], ["C", "4e", 0.2005, 0.7328, 0.5544], ["C", "4e", 0.2892, 0.5913, 0.4337], ["C", "4e", 0.3282, 0.6996, 0.4788], ["C", "4e", 0.3923, 0.2561, 0.6226], ["C", "4e", 0.4094, 0.5596, 0.3615], ["C", "4e", 0.4317, 0.1357, 0.1671], ["C", "4e", 0.4889, 0.7242, 0.95], ["H", "4e", 0.1413, 0.5953, 0.0046], ["H", "4e", 0.1761, 0.5778, 0.6421], ["H", "4e", 0.1635, 0.5322, 0.4552], ["H", "4e", 0.2691, 0.1959, 0.6445], ["H", "4e", 0.3416, 0.1104, 0.2248], ["H", "4e", 0.3755, 0.0242, 0.8262], ["H", "4e", 0.5233, 0.6404, 0.9854], ["N", "4e", 0.1285, 0.6549, 0.0592], ["S", "4e", 0.0205, 0.2456, 0.8056], ["S", "4e", 0.1224, 0.0036, 0.3577]], "relaxed_in": "r²SCAN+rVV10", "starting_structure": "a measured one from the Crystallography Open Database"}, "values": {"mean_charges_e": {"C": 0.01, "H": 0.13, "N": -1.32, "S": 0.15}, "charges_of_unlike_sites_e": {"C1": 0.08, "C2": -0.22, "C3": 0.44, "C4": -0.02, "C5": 0.0, "C6": -0.04, "C7": -0.03, "C8": -0.06, "C9": -0.04, "H1": 0.49, "H2": 0.13, "H3": 0.05, "H4": 0.06, "H5": 0.07, "H6": 0.05, "H7": 0.07, "S1": 0.34, "S2": -0.04}, "mean_basin_volumes_Å3": {"C": 10.8, "H": 6.0, "N": 13.6, "S": 28.1}}, "ground_state": {"method": "r²SCAN+rVV10", "program": "our DFT code", "energy_above_hull_meV_per_atom": 187, "magnetic_order": "none"}, "notes_on_the_results": {"notes": ["The remaining notes are on the crystal's structure and ground state.", "Its volume ends 7% smaller and its cell's a ends 11% shorter than in the measured structure from which it began. The calculation leaves out thermal and zero-point expansion."]}, "run_times": {"this_property": ["Our DFT code, r²SCAN+rVV10 single point with Bader charges (76 atoms, 48 k-points): 44 s on 16 vCPUs (AMD EPYC)."]}}